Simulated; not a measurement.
{"formula": "C14H12CdO7", "space_group": "Ima2", "property": "relaxed structure and formation energy", "method": {"name": "r²SCAN+rVV10", "program": "dft", "known_error": "On molecular and organic crystals with hydrogen in our tests, none with a Hubbard U, it put 14 formation energies 0.1 eV per atom below their measured enthalpies, and made volumes 5% too small, on average. Its competing phases and elements may have used any of our builds. Put on one zero, their energies agreed within 0.13 meV per atom in nine of ten, but about one magnetic run in fifty ended in another state."}, "notes": ["The hull is built from a list of measured and predicted phases of these elements, in the same method. Most of those were relaxed by a learned potential and then loosely by DFT, which in a few left the potential's cell as it was.", "The formation energy leaves out zero-point energy, which matters with so much hydrogen.", "An organic compound can lie far above the hull and still keep, since its bonds change only over high barriers.", "The groups are judged by their atoms' distances, and leave out bonds to metals.", "A label such as H1 counts that element's sites, in the structure's order.", "The formation energy is relative to hcp Cd, H₂ molecules, graphite and O₂ molecules.", "Our list of phases has no other structure of this formula, so none was compared.", "The gap in r²SCAN+rVV10 is typically 20 to 30% too narrow, by our tests."], "caution": "Some of these results are doubtful; see the notes after them.", "values": {"formation_energy_eV_per_atom": -0.48, "energy_above_hull_meV_per_atom": 166, "cohesive_energy_eV_per_atom": 5.1, "band_gap_eV": 3.51, "gap_is_direct": false, "least_direct_gap_eV": 3.52, "density_g_per_cm3": 2.01, "volume_Å3_per_atom": 9.81, "magnetic_order": "none", "covalent_groups_of_non_metals_per_formula_unit": {"C14H8O5": 1, "H2O": 2}, "dimensions_of_bonding": 3, "is_polar": true, "nearest_neighbours_Å": {"H–O": 0.98, "H–C": 1.08, "C–O": 1.25, "C–C": 1.38, "Cd–O": 2.25}, "neighbours": {"Cd": "7 O at 2.25 to 2.40 Å [distorted CdO₇ pentagonal bipyramid]", "H1, H2, H3 and H4": "1 C at 1.08 Å", "H5": "1 O at 0.98 Å, facing 1 O at 1.78 Å (O–H···O 153°)", "H6": "1 O at 0.99 Å, facing 1 O at 1.72 Å (O–H···O 156°)", "C1": "1 O at 1.37 Å and 2 C at 1.39 Å", "C2, C3, C4 and C5": "1 H at 1.08 Å and 2 C at 1.38 to 1.40 Å (C–C–C 119 to 121°)", "C6": "3 C (2 at 1.40 and 1 at 1.48 Å)", "C7": "2 O at 1.25 and 1.29 Å (121° apart) and 1 C at 1.48 Å", "O1": "2 C at 1.37 Å (122° apart)", "O2": "2 H at 0.99 Å (102° apart) and 2 Cd at 2.31 and 2.36 Å (Cd–O–Cd 122°)", "O3": "2 H at 0.98 Å (102° apart) and 1 Cd at 2.25 Å", "O4 and O5": "1 C at 1.25 to 1.29 Å and 1 Cd at 2.37 to 2.40 Å (C–O–Cd 91 to 93°)"}, "lowest_mixture_of_other_formulas": [{"formula": "H2O", "space_group": "R-3", "share_of_atoms": 0.441, "formation_energy_eV_per_atom": -1.067, "structure_is_from": "the Materials Project"}, {"formula": "C", "share_of_atoms": 0.412}, {"formula": "Cd(OH)2", "space_group": "Cm", "share_of_atoms": 0.147, "formation_energy_eV_per_atom": -1.19, "structure_is_from": "the Materials Project"}], "energy_above_that_mixture_meV_per_atom": 166}, "structure": {"cell": {"a": 30.715, "b": 7.669, "c": 5.666}, "sites": [["Cd", "4b", 0.25, 0.0579, -0.0045], ["H", "8c", 0.0187, 0.1455, 0.1463], ["H", "8c", 0.0676, 0.6389, 0.2428], ["H", "8c", 0.0935, 0.1576, 0.9796], ["H", "8c", 0.1426, 0.6185, 0.0792], ["H", "8c", 0.2253, 0.7269, 0.8171], ["H", "8c", 0.2249, 0.0941, 0.5187], ["C", "8c", 0.0392, 0.0008, 0.4536], ["C", "8c", 0.0457, 0.0845, 0.2379], ["C", "8c", 0.0737, 0.5754, 0.0752], ["C", "8c", 0.0874, 0.0917, 0.1454], ["C", "8c", 0.1153, 0.5644, 0.9828], ["C", "8c", 0.1225, 0.0187, 0.2668], ["C", "8c", 0.1671, 0.0327, 0.1693], ["O", "4a", 0, 0, 0.5704], ["O", "4b", 0.25, 0.1501, 0.5977], ["O", "4b", 0.25, 0.6946, 0.2938], ["O", "8c", 0.1736, 0.0931, 0.9668], ["O", "8c", 0.199, 0.5204, 0.7983]], "relaxed_in": "r²SCAN+rVV10", "before_relaxation": {"source": "a measured one from the Crystallography Open Database", "space_group": "Ima2", "cell": {"a": 30.715, "b": 7.883, "c": 5.82}, "sites": [["Cd", "4b", 0.25, 0.0642, 0], ["H", "8c", 0.0237, 0.157, 0.1666], ["H", "8c", 0.0695, 0.644, 0.2026], ["H", "8c", 0.0928, 0.148, 0.9896], ["H", "8c", 0.141, 0.626, 0.0456], ["H", "8c", 0.2278, 0.733, 0.8476], ["H", "8c", 0.2298, 0.114, 0.5556], ["C", "8c", 0.0395, 0.0016, 0.4421], ["C", "8c", 0.0462, 0.0843, 0.2354], ["C", "8c", 0.0736, 0.5738, 0.0618], ["C", "8c", 0.088, 0.0921, 0.1458], ["C", "8c", 0.1154, 0.5614, 0.9745], ["C", "8c", 0.1228, 0.0193, 0.2651], ["C", "8c", 0.1679, 0.0347, 0.172], ["O", "4a", 0, 0, 0.5584], ["O", "4b", 0.25, 0.1469, 0.6089], ["O", "4b", 0.25, 0.6991, 0.3446], ["O", "8c", 0.1745, 0.0945, 0.9754], ["O", "8c", 0.1996, 0.5142, 0.7979]]}}, "measured": ["Measured at an unlisted temperature: a = 30.715 Å, b = 7.883 Å and c = 5.820 Å (Zeitschrift für Kristallographie - New Crystal Structures, 2016; COD 8107119). The relaxed volume is 5.3% smaller. In the measured cell, the relaxed fractional coordinates put every atom within 0.30 Å of its measured place."], "notes_on_the_results": {"notes": ["DFT reaches this structure both by itself and after a learned potential has taken the relaxation's first steps. No distortion of lower symmetry was looked for, except any that an order of spins or orbitals brings, so the crystal may be unstable against one.", "Its volume ends 5% smaller than in the measured structure from which it began.", "Through its 7 O, Cd shares corners with 2 Cd. That count leaves out C.", "No moments survive from a start with parallel spins.", "The band gap is indirect, from a point near k = (0, 0, 0.4) to a point near k = (1, 0, 0.33). At their nearest, the two edges' k-points lie 0.22 Å⁻¹ apart. The least direct gap lies at a point near k = (1, 0, 0.39). Here k is in the reciprocal axes of the conventional cell."]}, "run_times": {"relaxation_and_ground_state": ["The learned potential PET-MAD, first guess at the structure, which DFT may not use (68 atoms): 27 s on 4 vCPUs (Intel Xeon).", "r²SCAN+rVV10 single point, 3 runs (68 atoms): from 20 s (15 k-points, spin-polarised) to 27 s (64 k-points) on 16 vCPUs (AMD EPYC), summing to 68 s.", "r²SCAN+rVV10 relaxation, 2 runs (68 atoms, 15 k-points, 9 steps): 21 to 36 s each on 16 vCPUs (AMD EPYC).", "r²SCAN+rVV10 single point with band energies, 2 runs (68 atoms, 15 k-points): 35 s (bands at 40 k-points) and 38 s (bands at 36 k-points) on 16 vCPUs (AMD EPYC).", "Together these used 55 vCPU-minutes."]}}